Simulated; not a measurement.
{"material": "amorphous La₀.₇Zr₀.₃O₁.₆₅ on Si₃Ge", "family": "amorphous insulators on silicon, germanium and other cubic channels", "design": {"channel": "Si3Ge", "host": "La", "guest": "Zr", "share": 0.3, "nitrogen": 0}, "what": "one periodic stack of amorphous La₀.₇Zr₀.₃O₁.₆₅ and Si₃Ge(001), with two interfaces", "formula": "La28Zr12Ge24O82Si64", "method": "A stack is periodic, with two abrupt interfaces on Si₃Ge(001), and has no native oxide, interlayer, hydrogen or fixed charge. The insulator has just enough extra anions to take the electrons of the faces' cut bonds. The channel is an unstrained, ordered cell of eight atoms, and not a random alloy. The insulator was melted and quenched between the faces by the learned potential PET-MAD, with every mass set to 25 u, under restraints that keep the channel whole, its back bonds free of anions, the anions apart and the film unpolarised. Then r²SCAN relaxed it for up to about eight steps at one k-point, with the channel's inner planes held, and lined up the two sides by the potentials at their atoms. The insulator's edges are medians over 6 cells of the glass alone, which PET-MAD quenched and r²SCAN relaxed. They are from PBE0 with 1/ε∞ of exact exchange, in one snapshot of PET-MAD's zero-point and 300 K vibrations. The channel's edges are HSE06's at r²SCAN's lattice, with the valence edge raised as spin–orbit coupling raises r²SCAN's. The code is our DFT code, but for the channel's lattice and spin–orbit shift and the glass's ε∞, which are VASP's.", "check_against_measurements": {"summary": "This method failed its check, against internal photoemission from one group on 12 channels and photoemission from seven groups on silicon. Between channels, a change in the insulator's conduction edge over the channel's valence edge was 0.68 eV off (root mean square), where 0.5 was allowed and predicting no change gives 0.70. A change of insulator was 0.69 eV off for electrons, against 0.64, and 0.87 for holes, against 0.92. Without silica, both were about twice as far off as predicting no change. Against internal photoemission, the conduction edges of insulators other than silica lay 0.5 eV too low on silicon, on average, and 0.5 eV too high on germanium. Barriers for holes were 0.7 eV too high on average, and Al₂O₃'s and HfO₂'s on silicon 0.9 to 2.3 eV too high. Nine of the alloy channels weren't compared, SiGe among them. The channel's gap, which the barrier for electrons subtracts, is unchecked, as are the density, the permittivity and the bonds.", "properties": {}}, "caveats": ["The potential feels no long-range field, and it sets where the ions near the interface end up, and so the interface's dipole. Melting eight pairs again in r²SCAN moved their mean barriers by up to 0.7 eV, and the standard errors leave that out.", "A stack has a gap if r²SCAN gives it over 0.3 eV at its one k-point. The others are averaged in, and the mean is unsound if they are the majority.", "By our own rule, a cell is partly crystallised if its cations' strongest Bragg peak is over half a perfect crystal's. Glassy ones have 0.15 to 0.4 of it, and some lie between.", "The hybrid's gaps of these glasses can miss those of real films by about 2 eV either way. Silica's is 9.9 eV against a measured 8.9 (Afanas'ev and Stesmans, 2000)."], "against_photoemission": "This very pair wasn't compared. In the check's AlLaO₃ on Si, the insulator's conduction edge over the channel's valence edge is within 0.1 eV of one group's measured value, and the barrier for holes is 0.36 eV above what follows from that group's gap of the insulator. In the check's LaLuO₃ on Si, the insulator's conduction edge over the channel's valence edge is 0.12 eV below one group's measured value, and the barrier for holes is 0.21 eV above what follows from that group's gap of the insulator. In the check's LaScO₃ on Si, the insulator's conduction edge over the channel's valence edge is 0.18 eV below one group's measured value, and the barrier for holes is within 0.1 eV of what follows from that group's gap of the insulator. This design may miss by another amount.", "this_stack": {"electron_barrier_ev": 2.17, "hole_barrier_ev": 2.384, "r2scan_gap_at_one_k_point_ev": 1.084}, "mean_of_all_stacks": {"electron_barrier_ev": 2.028, "hole_barrier_ev": 2.525, "percent_with_a_gap": 90.0}, "partly_crystallised": false, "strongest_bragg_peak_of_the_cations": 0.403, "mean_atom_of_the_channel_faces": {"bonds_to_insulator_anions": 2.0, "bonds_to_insulator_cations": 0.0, "bonds_along_the_face": 0.0, "share_with_under_four_bonds": 0.0}, "largest_force_left_ev_angstrom": 0.092, "quench_ps": 13.8, "structure_from_learned_potential": {"lattice_angstrom": [[10.99, 0.0, 0.0], [0.0, 10.99, 0.0], [0.0, 0.0, 31.719]], "sites_fractional": [["Si", 0.9874, 0.9852, 0.4378], ["Si", 0.2775, 0.2692, 0.4305], ["Si", 0.0299, 0.5237, 0.4375], ["Si", 0.2382, 0.7238, 0.4345], ["Si", 0.5314, 0.027, 0.4345], ["Si", 0.7303, 0.2414, 0.4372], ["Si", 0.4737, 0.4804, 0.4342], ["Si", 0.79, 0.7717, 0.4354], ["Ge", 0.1252, 0.3756, 0.392], ["Si", 0.387, 0.1275, 0.3901], ["Ge", 0.1262, 0.8726, 0.3936], ["Si", 0.3739, 0.6206, 0.3896], ["Ge", 0.6209, 0.3749, 0.3921], ["Si", 0.8784, 0.1304, 0.3952], ["Ge", 0.6317, 0.8716, 0.3935], ["Si", 0.8892, 0.6284, 0.3922], ["Si", 0.9988, 0.2493, 0.3484], ["Ge", 0.2524, 0.0008, 0.3483], ["Si", 0.0037, 0.7521, 0.3466], ["Ge", 0.2491, 0.4997, 0.3453], ["Si", 0.5027, 0.2518, 0.3456], ["Ge", 0.7544, 0.0043, 0.348], ["Si", 0.5008, 0.7497, 0.3481], ["Ge", 0.7537, 0.5039, 0.349], ["Si", 0.1236, 0.1264, 0.3032], ["Si", 0.3764, 0.3736, 0.3032], ["Si", 0.1236, 0.6264, 0.3032], ["Si", 0.3764, 0.8736, 0.3032], ["Si", 0.6236, 0.1264, 0.3032], ["Si", 0.8764, 0.3736, 0.3032], ["Si", 0.6236, 0.6264, 0.3032], ["Si", 0.8764, 0.8736, 0.3032], ["Si", 0.9986, 0.0014, 0.2608], ["Si", 0.2514, 0.2486, 0.2608], ["Si", 0.9986, 0.5014, 0.2608], ["Si", 0.2514, 0.7486, 0.2608], ["Si", 0.4986, 0.0014, 0.2608], ["Si", 0.7514, 0.2486, 0.2608], ["Si", 0.4986, 0.5014, 0.2608], ["Si", 0.7514, 0.7486, 0.2608], ["Ge", 0.1236, 0.3736, 0.2175], ["Si", 0.3764, 0.1264, 0.2175], ["Ge", 0.1236, 0.8736, 0.2175], ["Si", 0.3764, 0.6264, 0.2175], ["Ge", 0.6236, 0.3736, 0.2175], ["Si", 0.8764, 0.1264, 0.2175], ["Ge", 0.6236, 0.8736, 0.2175], ["Si", 0.8764, 0.6264, 0.2175], ["Si", 0.9986, 0.2486, 0.1732], ["Ge", 0.2514, 0.0014, 0.1732], ["Si", 0.9986, 0.7486, 0.1732], ["Ge", 0.2514, 0.5014, 0.1732], ["Si", 0.4986, 0.2486, 0.1732], ["Ge", 0.7514, 0.0014, 0.1732], ["Si", 0.4986, 0.7486, 0.1732], ["Ge", 0.7514, 0.5014, 0.1732], ["Si", 0.1236, 0.1264, 0.1299], ["Si", 0.3764, 0.3736, 0.1299], ["Si", 0.1236, 0.6264, 0.1299], ["Si", 0.3764, 0.8736, 0.1299], ["Si", 0.6236, 0.1264, 0.1299], ["Si", 0.8764, 0.3736, 0.1299], ["Si", 0.6236, 0.6264, 0.1299], ["Si", 0.8764, 0.8736, 0.1299], ["Si", 0.0005, 0.9973, 0.0889], ["Si", 0.25, 0.2494, 0.0852], ["Si", 0.9977, 0.4979, 0.0857], ["Si", 0.2532, 0.7506, 0.0887], ["Si", 0.4983, 0.9974, 0.0856], ["Si", 0.7527, 0.2491, 0.0886], ["Si", 0.4971, 0.5023, 0.0885], ["Si", 0.7523, 0.7492, 0.0861], ["Ge", 0.1144, 0.3652, 0.0391], ["Si", 0.3736, 0.1214, 0.0418], ["Ge", 0.1209, 0.8669, 0.0461], ["Si", 0.3803, 0.6331, 0.0454], ["Ge", 0.6224, 0.3734, 0.0476], ["Si", 0.876, 0.1198, 0.0472], ["Ge", 0.6189, 0.8636, 0.0404], ["Si", 0.876, 0.6251, 0.0423], ["Si", 0.0061, 0.2074, 0.9985], ["Ge", 0.2306, 0.0014, 0.998], ["Si", 0.0153, 0.7337, 0.0005], ["Ge", 0.2324, 0.5291, 0.0039], ["Si", 0.5186, 0.2344, 0.0046], ["Ge", 0.7358, 0.0153, 0.0006], ["Si", 0.5158, 0.7209, 0.9946], ["Ge", 0.7306, 0.5104, 0.0004], ["O", 0.741, 0.7117, 0.4785], ["Zr", 0.4988, 0.5313, 0.5821], ["O", 0.7225, 0.2341, 0.7999], ["O", 0.1055, 0.3672, 0.8307], ["O", 0.3889, 0.5778, 0.8766], ["O", 0.8409, 0.1244, 0.5433], ["O", 0.7348, 0.738, 0.8772], ["O", 0.9775, 0.4687, 0.4811], ["O", 0.4859, 0.6611, 0.7417], ["O", 0.766, 0.3014, 0.4825], ["O", 0.4833, 0.9749, 0.4793], ["O", 0.5147, 0.4193, 0.7035], ["O", 0.2117, 0.9086, 0.5677], ["La", 0.3226, 0.0897, 0.8864], ["O", 0.7848, 0.5173, 0.705], ["Zr", 0.8844, 0.6414, 0.7359], ["O", 0.0261, 0.5181, 0.7445], ["O", 0.6308, 0.1322, 0.4518], ["La", 0.986, 0.968, 0.9143], ["O", 0.1715, 0.3172, 0.5537], ["O", 0.2791, 0.5912, 0.7921], ["Zr", 0.4331, 0.4345, 0.9157], ["O", 0.8511, 0.0021, 0.8576], ["O", 0.4644, 0.7834, 0.952], ["La", 0.6159, 0.89, 0.9014], ["La", 0.8297, 0.3631, 0.6352], ["La", 0.9752, 0.2479, 0.5116], ["O", 0.3519, 0.1454, 0.8129], ["O", 0.1134, 0.1128, 0.9832], ["O", 0.4819, 0.305, 0.962], ["O", 0.7332, 0.259, 0.6963], ["La", 0.1626, 0.8993, 0.8091], ["La", 0.2264, 0.1419, 0.743], ["O", 0.9984, 0.5356, 0.8867], ["La", 0.9199, 0.104, 0.7089], ["O", 0.3023, 0.5165, 0.9538], ["O", 0.7304, 0.7588, 0.6273], ["Zr", 0.9156, 0.7548, 0.6183], ["O", 0.3444, 0.8535, 0.8576], ["La", 0.6171, 0.1495, 0.5371], ["O", 0.4811, 0.3669, 0.5499], ["La", 0.6113, 0.6271, 0.6778], ["O", 0.9445, 0.1651, 0.633], ["La", 0.2625, 0.7376, 0.9131], ["O", 0.3204, 0.1206, 0.6766], ["O", 0.7787, 0.4453, 0.9531], ["Zr", 0.3845, 0.5118, 0.7355], ["La", 0.81, 0.8322, 0.8129], ["O", 0.7704, 0.9969, 0.6661], ["La", 0.1476, 0.0435, 0.6242], ["O", 0.5489, 0.8366, 0.6798], ["La", 0.9226, 0.1754, 0.8223], ["O", 0.5396, 0.0461, 0.7261], ["O", 0.2919, 0.9148, 0.74], ["La", 0.6775, 0.3899, 0.7555], ["O", 0.6132, 0.6245, 0.5492], ["O", 0.6103, 0.6128, 0.9801], ["O", 0.1367, 0.6228, 0.4505], ["O", 0.8653, 0.3079, 0.8771], ["La", 0.2657, 0.9829, 0.5041], ["O", 0.0897, 0.8069, 0.8684], ["O", 0.8811, 0.884, 0.4483], ["O", 0.4463, 0.8332, 0.5604], ["Zr", 0.8249, 0.0557, 0.6016], ["La", 0.0657, 0.5793, 0.8185], ["O", 0.2678, 0.3578, 0.7434], ["La", 0.7904, 0.5303, 0.5207], ["O", 0.2912, 0.86, 0.6496], ["O", 0.7683, 0.9995, 0.9457], ["O", 0.4909, 0.4489, 0.7898], ["O", 0.9571, 0.9239, 0.6019], ["O", 0.5273, 0.5496, 0.474], ["La", 0.7876, 0.5353, 0.8835], ["O", 0.5981, 0.4067, 0.8908], ["O", 0.6755, 0.963, 0.5707], ["Zr", 0.2928, 0.7568, 0.5944], ["O", 0.126, 0.6444, 0.9832], ["La", 0.5739, 0.084, 0.8048], ["O", 0.6164, 0.4606, 0.624], ["O", 0.4656, 0.6816, 0.6228], ["O", 0.0367, 0.4392, 0.647], ["O", 0.1082, 0.1106, 0.8769], ["Zr", 0.1189, 0.4256, 0.7037], ["La", 0.7091, 0.2394, 0.9197], ["Zr", 0.5716, 0.8611, 0.609], ["O", 0.8441, 0.5979, 0.8007], ["O", 0.3068, 0.7813, 0.4751], ["O", 0.9499, 0.7198, 0.681], ["O", 0.3743, 0.3726, 0.4539], ["La", 0.552, 0.2221, 0.6613], ["O", 0.9343, 0.2358, 0.9558], ["La", 0.457, 0.6926, 0.8149], ["O", 0.0264, 0.7654, 0.7701], ["Zr", 0.3269, 0.3009, 0.5246], ["O", 0.902, 0.3861, 0.563], ["O", 0.3168, 0.3119, 0.8921], ["Zr", 0.4042, 0.9577, 0.6884], ["Zr", 0.6834, 0.9252, 0.7139], ["O", 0.7782, 0.0022, 0.762], ["O", 0.741, 0.7621, 0.7374], ["O", 0.5032, 0.0181, 0.6327], ["La", 0.0922, 0.5097, 0.5808], ["O", 0.2277, 0.2119, 0.4747], ["O", 0.5517, 0.0876, 0.8825], ["La", 0.5274, 0.7538, 0.4964], ["O", 0.2501, 0.9479, 0.945], ["O", 0.3095, 0.5794, 0.569], ["La", 0.1519, 0.7702, 0.6995], ["O", 0.6265, 0.1398, 0.9891], ["O", 0.248, 0.5634, 0.6946], ["La", 0.0643, 0.3459, 0.9031], ["O", 0.9114, 0.633, 0.5721], ["O", 0.0828, 0.982, 0.6855], ["O", 0.9615, 0.8114, 0.9628], ["O", 0.1204, 0.7043, 0.6168], ["O", 0.0632, 0.2538, 0.7142], ["O", 0.0518, 0.036, 0.4799], ["O", 0.3837, 0.1402, 0.5389], ["La", 0.3164, 0.3665, 0.8196], ["O", 0.6892, 0.2025, 0.6058], ["O", 0.6012, 0.88, 0.8222], ["O", 0.0574, 0.0617, 0.7794]]}, "structure_after_r2scan": {"lattice_angstrom": [[10.99, 0.0, 0.0], [0.0, 10.99, 0.0], [0.0, 0.0, 31.719]], "sites_fractional": [["Si", 0.9845, 0.9858, 0.4365], ["Si", 0.2749, 0.2707, 0.4288], ["Si", 0.0257, 0.5247, 0.436], ["Si", 0.2343, 0.7245, 0.4328], ["Si", 0.527, 0.0272, 0.4325], ["Si", 0.7265, 0.2408, 0.435], ["Si", 0.4719, 0.4822, 0.4323], ["Si", 0.7857, 0.7747, 0.4339], ["Ge", 0.1223, 0.3767, 0.3911], ["Si", 0.3843, 0.129, 0.3888], ["Ge", 0.1236, 0.874, 0.3927], ["Si", 0.3718, 0.6226, 0.3886], ["Ge", 0.619, 0.3762, 0.3908], ["Si", 0.8774, 0.1316, 0.3943], ["Ge", 0.6288, 0.8731, 0.3922], ["Si", 0.8858, 0.6305, 0.3915], ["Si", 0.9982, 0.2491, 0.3475], ["Ge", 0.2515, 0.0005, 0.3476], ["Si", 0.0028, 0.7517, 0.346], ["Ge", 0.2485, 0.4997, 0.3448], ["Si", 0.5023, 0.2519, 0.3447], ["Ge", 0.7542, 0.0047, 0.3475], ["Si", 0.5002, 0.7495, 0.3474], ["Ge", 0.7534, 0.5042, 0.3482], ["Si", 0.1236, 0.1264, 0.3032], ["Si", 0.3764, 0.3736, 0.3032], ["Si", 0.1236, 0.6264, 0.3032], ["Si", 0.3764, 0.8736, 0.3032], ["Si", 0.6236, 0.1264, 0.3032], ["Si", 0.8764, 0.3736, 0.3032], ["Si", 0.6236, 0.6264, 0.3032], ["Si", 0.8764, 0.8736, 0.3032], ["Si", 0.9986, 0.0014, 0.2608], ["Si", 0.2514, 0.2486, 0.2608], ["Si", 0.9986, 0.5014, 0.2608], ["Si", 0.2514, 0.7486, 0.2608], ["Si", 0.4986, 0.0014, 0.2608], ["Si", 0.7514, 0.2486, 0.2608], ["Si", 0.4986, 0.5014, 0.2608], ["Si", 0.7514, 0.7486, 0.2608], ["Ge", 0.1236, 0.3736, 0.2175], ["Si", 0.3764, 0.1264, 0.2175], ["Ge", 0.1236, 0.8736, 0.2175], ["Si", 0.3764, 0.6264, 0.2175], ["Ge", 0.6236, 0.3736, 0.2175], ["Si", 0.8764, 0.1264, 0.2175], ["Ge", 0.6236, 0.8736, 0.2175], ["Si", 0.8764, 0.6264, 0.2175], ["Si", 0.9986, 0.2486, 0.1732], ["Ge", 0.2514, 0.0014, 0.1732], ["Si", 0.9986, 0.7486, 0.1732], ["Ge", 0.2514, 0.5014, 0.1732], ["Si", 0.4986, 0.2486, 0.1732], ["Ge", 0.7514, 0.0014, 0.1732], ["Si", 0.4986, 0.7486, 0.1732], ["Ge", 0.7514, 0.5014, 0.1732], ["Si", 0.1236, 0.1264, 0.1299], ["Si", 0.3764, 0.3736, 0.1299], ["Si", 0.1236, 0.6264, 0.1299], ["Si", 0.3764, 0.8736, 0.1299], ["Si", 0.6236, 0.1264, 0.1299], ["Si", 0.8764, 0.3736, 0.1299], ["Si", 0.6236, 0.6264, 0.1299], ["Si", 0.8764, 0.8736, 0.1299], ["Si", 0.9997, 0.9983, 0.0889], ["Si", 0.248, 0.2501, 0.0849], ["Si", 0.9968, 0.4977, 0.0857], ["Si", 0.2524, 0.7516, 0.0886], ["Si", 0.4971, 0.9977, 0.0854], ["Si", 0.7513, 0.2502, 0.0886], ["Si", 0.4964, 0.5034, 0.0885], ["Si", 0.7508, 0.7499, 0.0861], ["Ge", 0.1126, 0.3658, 0.0385], ["Si", 0.3707, 0.1213, 0.0415], ["Ge", 0.1193, 0.8677, 0.046], ["Si", 0.3785, 0.6335, 0.0452], ["Ge", 0.6201, 0.3739, 0.0474], ["Si", 0.8739, 0.1204, 0.0472], ["Ge", 0.617, 0.864, 0.0401], ["Si", 0.8733, 0.6245, 0.0426], ["Si", 0.0027, 0.208, 0.9983], ["Ge", 0.2264, 0.0022, 0.9977], ["Si", 0.0128, 0.7336, 0.001], ["Ge", 0.2303, 0.53, 0.0042], ["Si", 0.5158, 0.2348, 0.0047], ["Ge", 0.7329, 0.0165, 0.001], ["Si", 0.5131, 0.7211, 0.9943], ["Ge", 0.728, 0.5103, 0.0002], ["O", 0.7348, 0.7151, 0.4768], ["Zr", 0.4859, 0.5317, 0.5807], ["O", 0.7134, 0.234, 0.7976], ["O", 0.098, 0.3614, 0.8285], ["O", 0.3741, 0.5694, 0.8745], ["O", 0.8293, 0.1241, 0.5423], ["O", 0.7276, 0.7338, 0.8757], ["O", 0.9709, 0.4698, 0.4793], ["O", 0.4655, 0.6662, 0.7392], ["O", 0.76, 0.302, 0.4801], ["O", 0.4777, 0.9755, 0.477], ["O", 0.5013, 0.4195, 0.7033], ["O", 0.1984, 0.9116, 0.5674], ["La", 0.3143, 0.0878, 0.8847], ["O", 0.7699, 0.5171, 0.7015], ["Zr", 0.8687, 0.6385, 0.7334], ["O", 0.012, 0.5157, 0.7407], ["O", 0.6273, 0.1316, 0.4487], ["La", 0.9786, 0.967, 0.914], ["O", 0.1601, 0.3152, 0.5521], ["O", 0.2625, 0.5936, 0.7899], ["Zr", 0.4243, 0.4324, 0.9156], ["O", 0.8386, 0.9989, 0.8571], ["O", 0.4615, 0.781, 0.9512], ["La", 0.6129, 0.8887, 0.9013], ["La", 0.8164, 0.3644, 0.634], ["La", 0.9657, 0.2473, 0.5115], ["O", 0.3473, 0.1485, 0.8122], ["O", 0.1087, 0.112, 0.9829], ["O", 0.4797, 0.304, 0.9617], ["O", 0.7249, 0.2593, 0.696], ["La", 0.1493, 0.8906, 0.8079], ["La", 0.2154, 0.1442, 0.7445], ["O", 0.9918, 0.532, 0.8844], ["La", 0.9053, 0.1032, 0.7082], ["O", 0.2982, 0.5163, 0.9539], ["O", 0.7153, 0.7621, 0.6252], ["Zr", 0.9007, 0.7529, 0.6163], ["O", 0.3317, 0.8487, 0.8559], ["La", 0.6066, 0.1554, 0.5363], ["O", 0.4724, 0.3683, 0.5473], ["La", 0.595, 0.6274, 0.6762], ["O", 0.9318, 0.1623, 0.6315], ["La", 0.2522, 0.736, 0.9121], ["O", 0.302, 0.1171, 0.6769], ["O", 0.7737, 0.4453, 0.9526], ["Zr", 0.3697, 0.5131, 0.7342], ["La", 0.7993, 0.8275, 0.8116], ["O", 0.7525, 0.9986, 0.6651], ["La", 0.1306, 0.0398, 0.6247], ["O", 0.5338, 0.8383, 0.6781], ["La", 0.9127, 0.1713, 0.8218], ["O", 0.5248, 0.0444, 0.726], ["O", 0.2745, 0.913, 0.739], ["La", 0.6677, 0.3943, 0.7558], ["O", 0.6016, 0.6244, 0.5479], ["O", 0.608, 0.6131, 0.9803], ["O", 0.1338, 0.6225, 0.4486], ["O", 0.856, 0.305, 0.8765], ["La", 0.2613, 0.982, 0.5047], ["O", 0.0786, 0.8102, 0.8694], ["O", 0.878, 0.8853, 0.4471], ["O", 0.4305, 0.8359, 0.5584], ["Zr", 0.8098, 0.0548, 0.6006], ["La", 0.0521, 0.5688, 0.8147], ["O", 0.2562, 0.3589, 0.7436], ["La", 0.778, 0.5298, 0.5182], ["O", 0.2777, 0.8566, 0.649], ["O", 0.7631, 0.998, 0.9461], ["O", 0.4823, 0.4601, 0.7891], ["O", 0.9393, 0.9219, 0.5998], ["O", 0.5285, 0.551, 0.4717], ["La", 0.78, 0.5323, 0.8829], ["O", 0.5895, 0.4062, 0.8903], ["O", 0.6578, 0.9675, 0.5692], ["Zr", 0.279, 0.7566, 0.5933], ["O", 0.1233, 0.6444, 0.9836], ["La", 0.5672, 0.0809, 0.8046], ["O", 0.6014, 0.461, 0.6226], ["O", 0.4524, 0.684, 0.6202], ["O", 0.0255, 0.4354, 0.6449], ["O", 0.0976, 0.1115, 0.8765], ["Zr", 0.1081, 0.4213, 0.7014], ["La", 0.7001, 0.2385, 0.9195], ["Zr", 0.5559, 0.8646, 0.608], ["O", 0.8248, 0.5855, 0.7971], ["O", 0.3019, 0.7822, 0.4735], ["O", 0.9344, 0.7167, 0.6789], ["O", 0.3715, 0.3751, 0.4512], ["La", 0.5429, 0.2183, 0.6626], ["O", 0.9299, 0.235, 0.9555], ["La", 0.4475, 0.6912, 0.8132], ["O", 0.0068, 0.7596, 0.7692], ["Zr", 0.3169, 0.302, 0.5232], ["O", 0.8885, 0.3857, 0.5609], ["O", 0.3082, 0.3085, 0.8924], ["Zr", 0.3876, 0.9562, 0.6885], ["Zr", 0.6685, 0.9236, 0.713], ["O", 0.7654, 0.9984, 0.7608], ["O", 0.7254, 0.7588, 0.7355], ["O", 0.4864, 0.0202, 0.6323], ["La", 0.0789, 0.5092, 0.5791], ["O", 0.2234, 0.2139, 0.4727], ["O", 0.5434, 0.0843, 0.8823], ["La", 0.5216, 0.7566, 0.4961], ["O", 0.2445, 0.9474, 0.9448], ["O", 0.2956, 0.5796, 0.5677], ["La", 0.1361, 0.7658, 0.6978], ["O", 0.6242, 0.1406, 0.9894], ["O", 0.2366, 0.558, 0.6913], ["La", 0.0572, 0.3416, 0.9017], ["O", 0.8961, 0.63, 0.5703], ["O", 0.0609, 0.972, 0.6847], ["O", 0.9593, 0.8093, 0.9628], ["O", 0.105, 0.7059, 0.6145], ["O", 0.0527, 0.2502, 0.7129], ["O", 0.0485, 0.0374, 0.4784], ["O", 0.3767, 0.1421, 0.5367], ["La", 0.3115, 0.3711, 0.8202], ["O", 0.6764, 0.204, 0.6051], ["O", 0.5908, 0.8751, 0.8212], ["O", 0.0462, 0.0577, 0.7788]]}, "definitions": "The barrier for holes is the channel's valence edge less the insulator's, and that for electrons is the insulator's conduction edge less the channel's. By our own rule, the glass's valence edge passes over one filled level for every 20 anions, which in oxides usually puts it 0.2 to 0.7 eV under the highest, and with nitrogen can put it further. Its conduction edge passes over up to as many empty levels that are spread over fewer than ten atoms.", "run_times": ["r²SCAN and HSE06 on the channel's crystal in our DFT code (8 atoms): 120 s on 16 vCPUs (Intel Xeon).", "melt, quench and vibrations of the glass with PET-MAD, 6 runs (98 atoms): 1,840 to 1,894 s each on 4 vCPUs (AMD EPYC).", "r²SCAN relaxation of the glass in our DFT code, 6 runs (98 atoms): 285 to 915 s each on 16 vCPUs (AMD EPYC, Intel Xeon).", "levels of the glass in our DFT code, once with HSE06 and twice with dielectric-dependent PBE0, 6 runs (98 atoms): 290 to 583 s each on 16 vCPUs (AMD EPYC).", "melt and quench of the insulator on the channel with PET-MAD, 10 runs (210 atoms): 434 to 1,147 s each on 16 vCPUs (AMD EPYC, Intel Xeon).", "r²SCAN relaxation of the stack in our DFT code, 10 runs (210 atoms): 219 to 472 s each on 16 vCPUs (AMD EPYC, Intel Xeon)."]}